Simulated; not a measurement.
{"formula": "C2H2F3KO4S", "space_group": "P2_1/c", "property": "band gap under pressure", "method": {"name": "r²SCAN+rVV10, from cells of slightly less and more volume with the shape and atoms relaxed, at 0 K", "program": "dft", "known_error": "In our tests of r²SCAN on nine mostly stiff crystals without moments, the gap's dE/d ln V was on average 1.0 eV from the measured one and its dE/dP 7 meV per GPa, though a soft crystal's error per GPa can be many times that."}, "notes": ["Its molecules, chains or layers are only weakly bound to one another, so the modulus, and any slope per GPa, is rough.", "The remaining notes are on the crystal's structure and ground state.", "The gap in r²SCAN+rVV10 is typically 20 to 30% too narrow, by our tests."], "caution": "Some of these results are doubtful; see the notes after them.", "structure": {"cell": {"a": 11.562, "b": 6.97, "c": 8.917, "beta": 107.25}, "sites": [["K", "4e", 0.0681, 0.1679, 0.2109], ["H", "4e", 0.261, 0.6359, 0.466], ["H", "4e", 0.4049, 0.7477, 0.543], ["C", "4e", 0.3331, 0.6698, 0.5729], ["C", "4e", 0.3836, 0.0163, 0.1518], ["O", "4e", 0.076, 0.6851, 0.5931], ["O", "4e", 0.1444, 0.5273, 0.2478], ["O", "4e", 0.1418, 0.5411, 0.9724], ["O", "4e", 0.2909, 0.7191, 0.1809], ["S", "4e", 0.153, 0.6447, 0.117], ["F", "4e", 0.2993, 0.1191, 0.1949], ["F", "4e", 0.4225, 0.1262, 0.0532], ["F", "4e", 0.4763, -0.0107, 0.2823]], "relaxed_in": "r²SCAN+rVV10", "starting_structure": "a measured one from the Crystallography Open Database"}, "values": {"gap_slope_with_pressure_meV_per_GPa": 151, "gap_slope_with_log_volume_eV": -1.94, "least_direct_gap_slope_with_log_volume_eV": -2.1, "hydrostatic_bulk_modulus_GPa": 12.9}, "ground_state": {"method": "r²SCAN+rVV10", "program": "dft", "energy_above_hull_meV_per_atom": 221, "band_gap_eV": 6.51, "magnetic_order": "none"}, "notes_on_the_results": {"notes": ["With 2% less and more volume (steps of 0.02 in ln V), and the shape and atoms relaxed, the pressure changes by +0.27 and −0.24 GPa, which is a bulk modulus of 12.9 GPa. Each 1% of volume changes a by 0.34%, b by 0.17% and c by 0.54%, and the angles too.", "The r²SCAN+rVV10 gap changes by +40 meV when squeezed and by −38 meV when stretched, so dE/d ln V is −1.94 eV and dE/dP is 150.7 meV per GPa.", "The least direct gap changes by +43 meV when squeezed and by −41 meV when stretched, so its dE/d ln V is −2.10 eV and its dE/dP is 163.0 meV per GPa.", "Its elastic constants didn't settle whether the structure is mechanically stable, and these results are for it with its symmetry kept.", "The remaining notes are on the crystal's structure and ground state.", "Its volume ends 5% smaller than in the measured structure from which it began. The calculation leaves out thermal and zero-point expansion."]}, "run_times": {"this_property": ["r²SCAN+rVV10 relaxation in a fixed cell, 9 runs (52 atoms, 60 k-points): from 20 s (1 step) to 2.0 min (8 steps) on 16 vCPUs, summing to 9.5 min.", "r²SCAN+rVV10 single point with band energies, 3 runs (52 atoms, 18 k-points, bands at 40 k-points): 14 to 64 s each on 16 vCPUs, summing to 2.0 min.", "Together these used 3.1 vCPU-hours."]}}